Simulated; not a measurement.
{"formula": "MgS", "space_group": "R3m", "property": "spin–orbit splittings at the band edges", "method": {"name": "r²SCAN with spin–orbit coupling", "program": "dft", "known_error": "In our tests on 11 semiconductors with no atom heavier than tellurium, r²SCAN's split-off energies were typically 5% under the measured ones (in Carrier and Wei, arXiv:cond-mat/0403409), while its gaps are usually too narrow, and its spin splittings have had only one test against measurement (Sakano et al., arXiv:1205.3005)."}, "notes": ["The bands, and so the gap, were made self-consistent with spin–orbit coupling, with no atom moved.", "The remaining notes are on the crystal's structure and ground state.", "The gap in r²SCAN is typically 20 to 30% too narrow, by our tests."], "caution": "Some of these results are doubtful; see the notes after them.", "structure": {"cell": {"a": 4.019, "c": 29.198}, "sites": [["Mg", "3a", 0, 0, 0], ["Mg", "3a", 0, 0, 0.2217], ["Mg", "3a", 0, 0, 0.4442], ["S", "3a", 0, 0, 0.084], ["S", "3a", 0, 0, 0.306], ["S", "3a", 0, 0, 0.5282]], "relaxed_in": "r²SCAN", "starting_structure": "a calculated one from the Alexandria database"}, "values": {"r²SCAN_gap_without_the_coupling_eV": 4.15, "r²SCAN_gap_with_the_coupling_eV": 4.13, "valence_top_at": "Γ", "conduction_bottom_at": "Γ", "valence_spin_splitting_meV": 0, "valence_spin_splitting_coefficient_α_eV_Å": "under 0.05", "conduction_spin_splitting_meV": 0, "conduction_spin_splitting_coefficient_α_eV_Å": "under 0.05"}, "ground_state": {"method": "r²SCAN", "program": "dft", "energy_above_hull_meV_per_atom": 26, "magnetic_order": "none"}, "notes_on_the_results": {"notes": ["Without the coupling, the valence edge at Γ has three levels within 70 meV. With it, the second pair of levels there lies 57 meV lower than the first, and the third 125 meV lower. The closest fit to one threefold level has a split-off energy of 82 meV. That doesn't count as a value, since without the coupling another level lies only 273 meV beyond them, and may be among those pairs.", "Without the coupling, the conduction edge isn't a threefold level that lies clear of the other bands, so it gets no split-off energy.", "Spins at the valence edge: the band's two branches lie within 1 meV of each other. Near Γ they have no splitting that is linear in k, or one with a coefficient under 0.05 eV Å.", "Spins at the conduction edge: the band's two branches lie within 1 meV of each other. Near Γ they have no splitting that is linear in k, or one with a coefficient under 0.05 eV Å.", "The remaining notes are on the crystal's structure and ground state.", "The crystal lies 26 meV per atom above another structure of this formula, a measured one (COD 9008672) in space group Fm-3m."]}, "run_times": {"this_property": ["r²SCAN+SOC single point with band energies (6 atoms, 100 k-points, with a search for the band edges over many further k-points): 9 s on 16 vCPUs (AMD EPYC)."]}}